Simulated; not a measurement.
{"formula": "Sr3Ir4Ga4", "space_group": "I-43m", "property": "Mössbauer parameters", "of": {"nucleus": "193Ir"}, "method": {"name": "r²SCAN", "program": "dft", "known_error": "These runs use's own PAW data, which differ from the ground state's."}, "notes": ["Spin–orbit coupling is left out, which can move the gradients at and beside Ir. In our tests it moved some heavy elements' by next to nothing, and Bi's in Bi₂Se₃ by over half."], "values": {"sites": {"Ir": {"isomer_shift_mm_per_s": 0.02, "quadrupole_splitting_mm_per_s": -2.48, "Vzz_1e21_V_per_m2": -16.1, "asymmetry": 0, "Vzz_axis": "along ⟨111⟩ (towards a neighbouring Ga)"}}}, "structure": {"cell": {"a": 7.75}, "sites": [["Sr", "6b", 0, 0.5, 0.5], ["Ir", "8c", 0.1279, 0.1279, 0.1279], ["Ga", "8c", 0.3086, 0.3086, 0.3086]], "relaxed_in": "r²SCAN", "starting_structure": "a calculated one from the Materials Project"}, "ground_state": {"method": "r²SCAN", "program": "dft", "energy_above_hull_meV_per_atom": 6, "magnetic_order": "none"}, "notes_on_the_results": {"notes": ["The parameters are for atoms at rest. Velocities are for the γ ray of 73 keV. The splitting has the sign of eQVzz, for the ground level's tabulated quadrupole moment Q of +751 mb (Stone, IAEA, INDC(NDS)-0833, 2021).", "By Löwdin's projections in the DFT code, Ir's d orbitals hold 8.11 electrons, and dxy + dx²−y² − (dxz + dyz)/2 − dz² is +0.12, with z along the axis of Vzz. These counts move charge from anions to cations, so they compare only between sites with like neighbours, and to about 0.03 electron. A positive imbalance makes Vzz more positive, but uneven p orbitals, which aren't counted, often outweigh it.", "The isomer shift is against Ir metal, from the density at the nucleus by a straight line that is fitted to the measured shifts of 7 sites. So few sites make the known error itself unsure, and five of them are complex ions, which we calculated in salts of our own choice."]}, "run_times": {"this_property": ["r²SCAN single point with electric field gradients (11 atoms, 10×10×10 k-mesh): 29 s on 4 vCPUs (Intel Xeon).", "r²SCAN single point with electric field gradients on a coarser k-mesh as a check (11 atoms, 8×8×8 k-mesh): 32 s on 4 vCPUs (Intel Xeon).", "r²SCAN single point (11 atoms, 8×8×8 k-mesh): 18 s on 4 vCPUs (AMD EPYC).", "Together these used 5.3 vCPU-minutes."]}}